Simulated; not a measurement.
{"formula": "Rb3Co2F7", "space_group": "I4/mmm", "property": "magnetic ordering temperature, exchange couplings and magnons", "method": {"name": "r²SCAN+U (U = 2.3 eV on Co) fit to collinear orders' energies, with a classical Monte Carlo", "program": "The DFT code and UppASD 6.0.2", "known_error": "On oxides and fluorides with a U it was mostly too low, and came within a quarter of the measured ordering temperature for 7 of 9 in our first test but only 1 of 11 in a second, where it gave 0.1 to 2 times the measured one, and it was far too high for a ferromagnetic iodide."}, "notes": ["The couplings are from the energies of collinear orders, with the relaxed crystal held. 28 runs were made, in cells of up to 48 atoms. The k-meshes have 36 to 72 points.", "The Curie–Weiss temperature is much rougher than an ordering temperature, and can have the wrong sign where couplings compete.", "A coupling's neighbours are the number of such pairs that an atom of its first site has, on average.", "With the same couplings, quantum spins S would have mean-field and Curie–Weiss temperatures (S + 1)/S times as large as these classical ones.", "With a U the couplings and magnons may still be too strong. Classical spins order too low, which can hide that in the temperature.", "The remaining notes are on the crystal's structure and ground state.", "In our tests on five chlorides and bromides, the gap in r²SCAN with a U was up to 1.5 eV too narrow. We have tested no fluoride, whose gap may be several eV too narrow.", "r²SCAN+U can choose the wrong magnetic order, or give one to a crystal that really has none."], "caution": "Some of these results are doubtful; see the notes after them.", "values": {"neel_temperature_K": 75, "mean_field_temperature_K": 140, "curie_weiss_temperature_K": -144, "model_keeps_the_order": true, "magnon_bandwidth_meV": 24, "fastest_magnon_speed_km_per_s": 9.8, "mean_spins_with_what_they_induce_μB": {"Co": 3.0}, "chief_couplings": [{"pair": "Co–Co", "distance_Å": 4.13, "neighbours": 2, "spins": "opposed", "J_meV": -7.69}, {"pair": "Co–Co", "distance_Å": 4.13, "neighbours": 1, "spins": "opposed", "J_meV": -7.61}, {"pair": "Co–Co", "distance_Å": 4.13, "neighbours": 1, "spins": "opposed", "J_meV": -7.6}, {"pair": "Co–Co", "distance_Å": 4.13, "neighbours": 1, "spins": "opposed", "J_meV": -6.16}, {"pair": "Co–Co", "distance_Å": 5.84, "neighbours": 2, "spins": "parallel", "J_meV": -0.26}]}, "structure": {"cell": {"a": 4.131, "c": 21.954}, "sites": [["Rb", "2a", 0, 0, 0], ["Rb", "4e", 0, 0, 0.1848], ["Co", "4e", 0, 0, 0.406], ["F", "2b", 0, 0, 0.5], ["F", "4e", 0, 0, 0.3137], ["F", "8g", 0, 0.5, 0.0937]], "relaxed_in": "r²SCAN+U (U = 2.3 eV on Co)", "starting_structure": "a calculated one from the Alexandria database"}, "ground_state": {"method": "r²SCAN+U", "program": "dft", "energy_above_hull_meV_per_atom": 0, "magnetic_order": "antiferromagnetic"}, "notes_on_the_results": {"notes": ["They are fitted to E = −Σ J e·e over pairs of unit vectors, so a positive J favours parallel spins. There are 8 couplings, out to 7.4 Å, which take in those of longer bonds. Of the couplings, 1 is too small to tell from none, and taken as none. The fit has no separate term for 13 bonds within that reach, the shortest at 5.84 Å, so their couplings are either missing or taken in by others. The fit misses the energies by 0.16 meV per spin, where those energies span 37 meV per spin. Its orbitals' filling has less symmetry than its atoms, so pairs that only the atoms' symmetry relates have couplings of their own, and the spins' order is given its best orientation to the orbitals. The model keeps that filling at every temperature.", "All of one atom's couplings add up to: Co +36.2 meV. In such a sum each counts as positive where it favours this order. In the model, parallel spins lie 37 meV per spin above this order, with the structure held.", "In the model this order is stable against every small turn, so no spiral, canting or other order lies lower.", "In one direction its order has next to no stiffness, since its layers or chains are hardly coupled or since couplings cancel, and a lone layer or chain of such spins never quite orders. So the Monte Carlo's figure is only an estimate: the temperature at which the order spreads across the finite sample that was simulated, or across one of its layers. Whether and where the real crystal orders would depend on its anisotropy and on quantum fluctuations, which are left out.", "The magnons are from linear spin-wave theory without anisotropy. The long waves' speed in the slowest direction couldn't be settled."]}, "run_times": {"this_property": ["r²SCAN+U single point, 28 runs (spin-polarised): from 49 s (24 atoms, 72 k-points) to 17 min (48 atoms, 48 k-points) on 16 vCPUs (Intel Xeon), summing to 84 min.", "UppASD, classical Heisenberg Monte Carlo temperature scan with the model's ground state and spin waves (4 spins and 14 couplings per cell, supercells of some thousands of spins): 44 s on 16 vCPUs (AMD EPYC).", "Together these used 22 vCPU-hours."]}}